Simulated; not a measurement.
{"formula": "BaO", "space_group": "Fm-3m", "property": "the thermal expansion, the Grüneisen parameter, and the volume and bulk modulus when warm", "method": {"name": "quasi-harmonic phonons, starting from the crystal as relaxed in r²SCAN", "program": "The DFT code; the learned potential PET-OMAD; the learned potential PET-MAD; the learned potential PET-OMat", "settings": {"functional": "PBEsol", "axes": false}, "run_in": "PBEsol", "by_quantity": ["bulk modulus: PBEsol, Reuss's bound at 300 K, on the crystal relaxed again in that", "Grüneisen parameter, linear thermal expansion: PBEsol, quasi-harmonic to first order, at 300 K, on the crystal relaxed again in that", "heat capacity: PBEsol, quasi-harmonic to first order, at constant pressure, with the electrons' part, if any, at 300 K, on the crystal relaxed again in that", "mean linear thermal expansion: PBEsol, quasi-harmonic to first order, on the crystal relaxed again in that"], "in_general": "Phonons at a few wavevectors are calculated with the crystal pulled and pushed, after relaxing it in the chosen functional. Grüneisen's relation gives the expansion, at the volume of 0 K. Further anharmonicity and magnetic disorder are left out. For 50 simple crystals at 300 K, PBEsol and r²SCAN were typically 5–10% off measurement, and one time in ten a quarter off (Adachi, 2009; Corruccini and Gniewek, 1961; others). The DFT code gives the forces and stresses. Our own scripts take the compliance and the phonons by finite differences, and sum over the modes. Learned potentials, on structures that they relaxed, usually guide the choice of wavevectors and swelling.", "caveats": ["Learned potentials only chose its wavevectors and screened its stability.", "Here the full approximation takes each frequency as a straight line in the strain. In our test on seven cubic crystals, a fifth to a third of its rise over the first-order value came from that simplification.", "This first-order formula was chosen here over the full quasi-harmonic one because it matched measured expansions better, and this crystal may have been among those compared."]}, "caution": "Some of these results are doubtful; see the notes after them.", "values": {"mean_linear_thermal_expansion_at_300_K_by_PBEsol_in_10⁻⁶/K": 16.3, "mean_linear_thermal_expansion_from_300_to_1000_K_by_PBEsol_in_10⁻⁶/K": 16.8, "mean_Grüneisen_parameter_at_300_K_by_PBEsol": 1.99, "thermal_pressure_coefficient_at_300_K_by_PBEsol_in_MPa/K": 3.74, "Reuss_bulk_modulus_at_300_K_by_PBEsol_in_GPa": "73.0 (and 77.9 at 0 K without vibrations)", "heat_capacity_at_constant_pressure_at_300_K_by_PBEsol_in_J/(K·mol_of_atoms)": 24.3, "volume_at_300_K_with_vibrations_by_PBEsol_in_Å³_per_atom": "21.01 (and 20.68 without them)", "mean_linear_thermal_expansion_at_300_K_in_the_full_quasi-harmonic_approximation_by_PBEsol_in_10⁻⁶/K": 18.3, "share_of_the_positive_part_of_the_expansion_at_300_K_that_modes_with_a_negative_Grüneisen_parameter_cancel_by_PBEsol_in_%": 0}, "structure": {"cell": {"a": 5.544}, "sites": [["Ba", "4a", 0, 0, 0], ["O", "4b", 0.5, 0.5, 0.5]], "relaxed_in": "r²SCAN", "starting_structure": "a measured one from the Crystallography Open Database"}, "notes_on_the_results": {"notes": ["Thermal expansion, quasi-harmonic to first order, in the DFT code with PBEsol, after relaxing the crystal again in that method, to 20.68 Å³ per atom. The phonons are frozen waves at 5 special wavevectors, in supercells of up to 8 atoms, with the crystal pulled and pushed by up to 0.8%. The wavevectors were chosen by the learned potentials PET-OMAD and PET-MAD, which give 19.1 and 13.0 × 10⁻⁶/K for the mean coefficient, on structures that the potentials relaxed and DFT didn't. In our tests such a set typically missed a denser one's mean coefficient by 1%, and one time in ten by 4%.", "At 300 K the mean linear coefficient is 16.3 × 10⁻⁶/K. The mean coefficient is 12.4 at 100 K, 15.5 at 200 K, 16.7 at 400 K, 16.8 at 500 K, 16.9 at 700 K and 17.0 at 1000 K, and averages 16.8 from 300 to 1000 K. By 1300 K its mean length has changed by over 1.7%, beyond which this first-order theory isn't trusted. At face value, and if the crystal stays solid, it gives 17.0 at 1300 K. The modes and the stiffness are kept as at 0 K, so a real crystal's coefficient usually rises further when hot.", "At 300 K the coefficient is the mean Grüneisen parameter, 1.99, times the heat capacity, 1.88 J/(K cm³), over three times the bulk modulus, 76.4 GPa by Reuss's bound, all at the volume that zero-point motion gives at 0 K. The first two multiply to the thermal pressure coefficient, by which the pressure rises at fixed volume: 3.74 MPa/K. The full quasi-harmonic approximation, which lets the crystal soften as it swells, gives 18.3 × 10⁻⁶/K, and in insulators tends to overshoot. Here the full approximation takes each frequency as a straight line in the strain. In our test on seven cubic crystals, a fifth to a third of its rise over the first-order value came from that simplification.", "The lower half of the modes, at 89 cm⁻¹ on average and with 90% of their kinetic energy on Ba, have a Grüneisen parameter of 2.27, and add 9.7 × 10⁻⁶/K to the mean coefficient. For the upper half (216 cm⁻¹, 90% on O) those are 1.68 and 6.7. In our test, a finer set of wavevectors typically moved such a parameter by under 0.1, but by up to 0.4, and a frequency by up to 6%. No mode at these wavevectors has a negative Grüneisen parameter.", "Zero-point motion changes the static crystal's volume by +0.50%, and warming to 300 K by a further +1.11%, which makes 21.01 Å³ per atom. That takes the bulk modulus from the static crystal's 77.9 GPa to 73.0. The heat capacity at 300 K is 23.6 J/(K·mol of atoms) at constant volume, and 24.3 at constant pressure.", "The calculated modes' frequencies follow, in cm⁻¹ at the volume of 0 K, with each one's Grüneisen parameter under an even pressure in brackets. At q = (1/4, 1/4, 1/4), which stands for 12.5% of the zone: 2 × 44 (3.42), 109 (0.98), 2 × 159 (3.08), 386 (1.11). At q = (1/2, 0, 0), which stands for 12.5% of the zone: 2 × 59 (0.18), 107 (2.74), 2 × 118 (4.58), 330 (0.86). At q = (3/4, 1/4, 1/4), which stands for 37.5% of the zone: 71 (1.70), 88 (2.23), 133 (1.77), 167 (2.59), 181 (1.45), 296 (1.05). At q = (1/2, 1/2, 0), which stands for 25.0% of the zone: 58 (2.90), 89 (1.94), 131 (1.41), 156 (2.13), 196 (2.31), 343 (1.10). At W, which stands for 12.5% of the zone: 95 (1.44), 2 × 109 (3.41), 2 × 156 (0.11), 254 (1.58). Here q is in the reciprocal axes of the conventional cell.", "In DFT the crystal is stable at the wavevectors that were calculated, near the volume that zero-point motion gives it, and hasn't been tested elsewhere. It is stable throughout the zone in the learned potentials PET-OMAD, PET-MAD and PET-OMat, on structures that the potentials relaxed and DFT didn't. Left out are defects, melting and other changes of phase, and any anharmonicity beyond the modes' shift with strain."], "on_the_method": {"caveats": ["The wavevectors were chosen by the learned potentials PET-OMAD and PET-MAD, which give 19.1 and 13.0 × 10⁻⁶/K for the mean coefficient, on structures that the potentials relaxed and DFT didn't. In our tests such a set typically missed a denser one's mean coefficient by 1%, and one time in ten by 4%.", "For the upper half (216 cm⁻¹, 90% on O) those are 1.68 and 6.7. In our test, a finer set of wavevectors typically moved such a parameter by under 0.1, but by up to 0.4, and a frequency by up to 6%."]}}, "run_times": {"this_calculation": ["PBEsol single point, 20 runs: from 1 s (2 atoms, 6×6×6 k-mesh) to 50 s (8 atoms, 128 k-points) on 4 vCPUs (Intel Xeon), summing to 4.0 min.", "PBEsol relaxation (2 atoms, 6×6×6 k-mesh, 5 steps): 2 s on 4 vCPUs (Intel Xeon).", "The learned potential PET-OMAD, relaxation, and quasi-harmonic phonons in supercells (2-atom unit cell): 29 s on 4 vCPUs (AMD EPYC).", "The learned potential PET-MAD, relaxation, and quasi-harmonic phonons in supercells (2-atom unit cell): 37 s on 4 vCPUs (AMD EPYC).", "The learned potential PET-OMat, relaxation, and quasi-harmonic phonons in supercells (2-atom unit cell): 31 s on 4 vCPUs (AMD EPYC).", "Together these used 23 vCPU-minutes."]}}